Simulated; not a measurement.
{"formula": "Sr2RuZnN", "space_group": "P4/mmm", "property": "Mössbauer parameters", "of": {"nucleus": "99Ru"}, "method": {"name": "r²SCAN", "program": "dft", "known_error": "In our tests its isomer shifts missed 11 measured ones by 0.06 mm/s on average, of a range of 1.9."}, "notes": ["The parameters are for atoms at rest. Velocities are for the γ ray of 89.4 keV. The coupling is eQVzz, for the excited level's tabulated quadrupole moment Q of +231 mb (Stone, IAEA, INDC(NDS)-0833, 2021).", "The isomer shift is against Ru metal, from the density at the nucleus by a straight line that is fitted to the measured shifts of 11 sites. Four of those are complex ions, which we calculated in salts of our own choice. We haven't compared this nucleus's calculated couplings with measured ones."], "values": {"sites": {"Ru": {"isomer_shift_mm_per_s": -0.01, "quadrupole_coupling_mm_per_s": -1.54, "Vzz_1e21_V_per_m2": -19.9, "asymmetry": 0, "Vzz_axis": "along c (towards a neighbouring N)"}}}, "structure": {"cell": {"a": 5.382, "c": 3.797}, "sites": [["Sr", "2e", 0, 0.5, 0.5], ["Ru", "1a", 0, 0, 0], ["Zn", "1c", 0.5, 0.5, 0], ["N", "1b", 0, 0, 0.5]], "relaxed_in": "r²SCAN", "starting_structure": "a calculated one from the Alexandria database"}, "ground_state": {"method": "r²SCAN", "program": "dft", "energy_above_hull_meV_per_atom": 68, "magnetic_order": "none"}, "notes_on_the_results": {"notes": ["By Löwdin's projections, Ru's d orbitals hold 7.17 electrons, and dxy + dx²−y² − (dxz + dyz)/2 − dz² is +0.98, with z along the axis of Vzz. These counts move charge from anions to cations, so they compare only between sites with like neighbours, and to about 0.03 electron. A positive imbalance makes Vzz more positive, but uneven p orbitals, which aren't counted, often outweigh it."]}, "run_times": {"this_property": ["r²SCAN single point with electric field gradients, 2 runs (5 atoms): 18 s (1,764 k-points) and 34 s (3,564 k-points) on 4 vCPUs (AMD EPYC).", "r²SCAN single point (5 atoms, 784 k-points): 15 s on 4 vCPUs (Intel Xeon).", "Together these used 4.5 vCPU-minutes."]}}